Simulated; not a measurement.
{"formula": "ZnMo2O4", "space_group": "Fd-3m", "property": "refractive index and optical absorption", "method": {"name": "r²SCAN+U by independent particles, moved to HSE06's gap, without excitons, local fields, phonons or spin–orbit coupling", "program": "dft", "known_error": "We have no test on magnets, and in our tests on 54 other crystals with direct gaps over 1.2 eV, it missed the refractive index measured below the gap by 3% on average."}, "notes": ["In a magnet one shift for all transitions is crude, and those within an ion's own shell, which colour many such crystals, are missing. Its magnetic order, with its orbitals, has less symmetry than the given structure, and so adds to any difference between polarisations. Domains, or warmth, would average that part out.", "The onsets share the error of HSE06's gap. In our one test on a magnet of a 4d or 5d metal HSE06's gap was about 2 eV wider than the measured one, and in 44 magnetic insulators of 3d metals it missed by 0.7 eV on average.", "The remaining notes are on the crystal's structure and ground state.", "The gap in r²SCAN+U may be too narrow, but a U on Mo or W can also open a gap in a crystal that is really a metal.", "r²SCAN+U can choose the wrong magnetic order, or give one to a crystal that really has none."], "caution": "Some of these results are doubtful; see the notes after them.", "values": {"refractive_index_at_long_wavelengths": 2.25, "electronic_permittivity": 5.05, "refractive_index_at_589_nm": 2.34, "abbe_number": null, "onset_of_direct_absorption_at_1_per_μm_eV": 3.09, "onset_above_band_gap_eV": 0.65, "onset_of_direct_absorption_at_10_per_μm_eV": 3.76, "direct_absorption_at_589_nm_per_μm": 0, "efficiency_of_an_ideal_solar_cell_0.5_μm_thick_by_direct_absorption_percent": 3.3}, "structure": {"origin_choice": 2, "cell": {"a": 8.763}, "sites": [["Zn", "8a", 0.125, 0.125, 0.125], ["Mo", "16d", 0.5, 0.5, 0.5], ["O", "32e", 0.2558, 0.2558, 0.2558]], "relaxed_in": "r²SCAN+U (U = 2.7 eV on Mo)", "starting_structure": "a calculated one from the Alexandria database"}, "ground_state": {"method": "r²SCAN+U", "program": "dft", "energy_above_hull_meV_per_atom": 0, "magnetic_order": "antiferromagnetic"}, "notes_on_the_results": {"notes": ["Every transition is moved down by 0.11 eV, which makes the least direct gap 2.48 eV, as in HSE06. The band gap in HSE06 is 2.45 eV, and without phonons nothing is absorbed between the two.", "The transition across r²SCAN+U's least direct gap is forbidden or nearly so: its Kane energy 2|p|²/m is under 0.01 eV. The first transition at that point whose mean Kane energy is 1 eV or more lies 2.13 eV higher.", "Direct absorption that is under 1 per μm, but can still matter in a thick piece, begins at the least direct gap of 2.48 eV.", "Some polarisation reaches 1 per μm at 3.06 eV, and at 3.24 eV all of them do, a spread of 0.18 eV.", "Up to 9 eV, the mean ε₂, smoothed by 0.1 eV, has peaks of 3.3 at 4.7 eV, 7.1 at 7.9 eV and 6.9 at 8.8 eV.", "The mean index rises by 0.0831 from 656 to 486 nm, for an Abbe number of 16.2, which doesn't count, since the crystal absorbs at or near those wavelengths.", "Sunlight (AM1.5G) offers 6.9 mA/cm² above the band gap of 2.45 eV, of which a film 500 nm thick on a mirror, with no reflection at its front, absorbs 1.7. With only the radiative loss of a perfect absorber with that gap, a film's efficiency would be 3.3%.", "The order of its spins splits polarisations that the given structure makes alike, so the spread of the onsets is unsure, and the birefringence may owe something to that order.", "HSE06 can hold up moments and open a false gap in a compound of a 4d or 5d metal that is really a metal, as many ruthenates and molybdates are.", "The remaining notes are on the crystal's structure and ground state.", "In its magnetic order, a distortion strains the crystal by up to 0.9% and shifts atoms by up to 0.04 Å, which is averaged out in the structure that is given.", "A U works against bonds between atoms of Mo or W, and favours moments in their place. In this crystal, atoms of Mo or W have moments, and their polyhedra share edges or faces. Not all such neighbours really bond. But if these do, their moments, their couplings and the gap may be false, and a form with shorter bonds may be more stable. An oxide may also seem much more stable than it is: of 36 with such moments, the U lowered the energy above the hull in 28, and by over 100 meV per atom in 11."]}, "run_times": {"this_property": ["HSE06 single point with band energies (28 atoms, 32 k-points, bands at 2 k-points, spin-polarised): 85 s on 16 vCPUs (AMD EPYC).", "PBEsol+U single point (28 atoms, 8 k-points, spin-polarised): 6 s on 4 vCPUs (AMD EPYC).", "HSE06 single point (28 atoms, 32 k-points, spin-polarised): 39 s on 16 vCPUs (AMD EPYC).", "r²SCAN+U single point with independent-particle optics (28 atoms, 108 k-points, 244 bands, k·p interpolation between the k-points, spin-polarised): 1.9 min on 16 vCPUs (Intel Xeon).", "r²SCAN+U single point with independent-particle optics (28 atoms, 108 k-points, 1 k-point for the optics, 82 empty bands, spin-polarised): 95 s on 16 vCPUs (AMD EPYC).", "Together these used 89 vCPU-minutes."]}}